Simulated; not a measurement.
{"series": "the passivants of one O vacancy (at O83, a vacancy of O) in a stack of amorphous HfO₂ on amorphous SiO₂, by the passivant", "what_changes": "the passivant", "about": "These values are gathered from the members' own records, and the series may have further members that aren't given here. A pair of members is compared in the methods that have both. The methods disagree on it if two put it in opposite orders, each by more than any stated margin, and it's otherwise too close to tell if one is within that margin. Signs are counted likewise. A percentage is null where the mean size is within the margin. Agreement between methods doesn't show that they're right.", "quantities": [{"quantity": "the binding energy against the free atoms or radicals, in eV, with the Fermi level at mid-gap in amorphous HfO₂", "methods_and_checks": ["Plane-wave PAW DFT, with waves that fade out about a cutoff of 510 eV and end at 561, the one k-point (¼, ¼, ¼) and 0.01 eV of Gaussian smearing. The meta-GGA r²SCAN and the screened hybrid HSE06 each relaxed all the atoms, at a fixed lattice. The learned potential PET-MAD proposed the forms. Each defect is in its lowest held charge, and a group such as OH is whole unless a note says otherwise. A layer's band edges are calculated apart, in the same functional on a k-mesh, and lined up by the potential at its inner atoms. They are the bulk material's, and lack a thin layer's confinement, though a monolayer's are those of the lone sheet. A crystal's have r²SCAN's shift from spin–orbit coupling, which nothing else has, and a glass's lie in the tails of its bands. Against 10 measured activation energies of H₂'s reaction with dangling bonds and of the H's loss, with zero-point terms, HSE06 was 0.35 eV off on average (16% of their size). That missed our marks, but beat predicting no change between like cases. The others' mean misses were: HISS 0.36 eV (17%), r²SCAN 0.39 eV (18%). At the Si and Ge of a channel, its barriers counted from H₂ in the gas were on average 0.33 eV too low (21%), and its energies to free an H atom 0.48 eV too high (18%). Some of the measured barriers count from H₂ dissolved in the oxide, which could move that first error by 0.1 eV (6%) either way. Those are all in Si, SiGe, SiC or SiO₂, and no other material's, passivant's or step's energy was checked. r²SCAN's anharmonic X–H stretches were on average 2.6% from 12 measured ones, some of them on free surfaces. That failed our check, as it did no better between like cases than predicting no change. Against 10 measured levels of dangling bonds at Si and SiC under SiO₂, HSE06 was 0.58 eV off on average (28% of the gap). That failed our check, as it did no better between like cases than predicting no change. On Si its +1/0 levels were on average 0.31 eV too low (28%), and its 0/−1 levels 0.13 eV too high (12%). On SiC those of a C adatom over a second-layer C, which may not be the measured centre, were 2.01 eV too high (62%). Against 46 measured levels of main-group defects in bulk crystals, placed in the middle of such stacks' channels, HSE06 gave a value for 43, and was 0.13 eV off on average (7% of the gap). That missed our marks, but beat predicting no change between like cases. Against 24 measured levels of transition metals placed likewise, HSE06 was 0.18 eV off on average (13% of the gap). That passed our check. Against 9 measured levels in insulators, which are less surely assigned, HSE06 gave a value for 7, and was 0.54 eV off on average (8% of the insulator's calculated gap), mostly too low. That missed our marks, but beat predicting no change between like cases. Against 36 measured valence offsets at insulators, HSE06 was 0.73 eV off on average (36% of their size), mostly too low. That missed our marks, but beat predicting no change between like cases. HSE06's isotropic hyperfine couplings were a median of 22% from 9 measured ones. That missed our marks, but beat predicting no change between like cases. For amorphous HfO₂ on amorphous SiO₂, the HSE06 barrier for holes from amorphous HfO₂ into amorphous SiO₂, as a mean over its interfaces, is 0.37 eV (36%) under the median of 2 laboratories' measurements."], "members": [{"member": "2 F", "note": "Bare: In r²SCAN charge +2 lies 1.98 eV lower, by its relaxation alone, once the defect has moved to a site nearby, which isn't counted here. ", "HSE06": 8.83, "HISS": 9.14, "r²SCAN": 9.49}, {"member": "2 H", "note": "At mid-gap HSE06 has the charge 0 when bare, and +2 with the passivant. In HSE06's charge +4 the passivant has left the vacancy's neighbours, and bonds only to O47 and O91. That charge's energies and levels are those of the open vacancy with the passivant beside it. Bare: In r²SCAN charge +2 lies 1.98 eV lower, by its relaxation alone, once the defect has moved to a site nearby, which isn't counted here. With the passivant: In HSE06 the far atoms' potential fits the model of charge +4 poorly, so its correction is less sure.", "HSE06": 4.5, "HISS": 4.9, "r²SCAN": 4.27}, {"member": "F", "note": "At mid-gap HSE06 has the charge 0 when bare, and +1 with the passivant. Bare: In r²SCAN charge +2 lies 1.98 eV lower, by its relaxation alone, once the defect has moved to a site nearby, which isn't counted here. ", "HSE06": 4.91, "HISS": 5.24, "r²SCAN": 5.05}, {"member": "H", "note": "At mid-gap HSE06 has the charge 0 when bare, and +1 with the passivant. In HSE06's charge +3 the passivant has left the vacancy's neighbours, and bonds only to O58. That charge's energies and levels are those of the open vacancy with the passivant beside it. In HSE06's charge +2 the passivant has left the vacancy's neighbours, and bonds only to O161. That charge's energies and levels are those of the open vacancy with the passivant beside it. In HSE06's charge +1 the passivant has left the vacancy's neighbours, and bonds only to O161. That charge's energies and levels are those of the open vacancy with the passivant beside it. Bare: In r²SCAN charge +2 lies 1.95 eV lower, by its relaxation alone, once the defect has moved to a site nearby, which isn't counted here. Bare: In r²SCAN charge −2 lies 1.04 eV lower, by its relaxation alone, once the defect has moved to a site nearby, which isn't counted here. Bare: In charge −2 the atoms ended in different forms in HSE06 and r²SCAN, so part of their difference is one of structure. Bare: In HSE06's charge −2 the stack has rebonded well beyond the defect, and an atom over 5 Å away has moved by over 1 Å. Its energy and levels include that rearrangement. Bare: In HSE06 the far atoms' potential fits the model of charge −2 poorly, so its correction is less sure. With the passivant: In r²SCAN charge +3 lies 0.63 eV lower, by its relaxation alone, once the defect has moved to a site nearby, which isn't counted here. With the passivant: In HSE06 these atoms have left their sites in the clean stack, by up to 1.9 Å: in charge +2, O71; in charge −1, H226, O71 and Si131. The energies and levels of such a charge include that rearrangement. With the passivant: In HSE06's charge −1 the stack has rebonded well beyond the defect, and an atom over 5 Å away has moved by over 1 Å. Its energy and levels include that rearrangement. ", "HSE06": 2.61, "HISS": 2.82, "r²SCAN": 2.41}, {"member": "N", "note": "At mid-gap HSE06 has the charge 0 when bare, and −1 with the passivant. Bare: In r²SCAN charge +2 lies 1.98 eV lower, by its relaxation alone, once the defect has moved to a site nearby, which isn't counted here. ", "HSE06": 6.06, "HISS": 5.89, "r²SCAN": 6.41}], "agreement": {"margin": 0.05, "all methods": {"on_each_member's_sign": {"agree": 5, "disagree": 0}, "on_each_pair's_order": {"agree": 10, "disagree": 0}}, "HISS against HSE06": {"on_each_member's_sign": {"agree": 5, "disagree": 0}, "on_each_pair's_order": {"agree": 10, "disagree": 0}, "mean_difference": 0.216, "mean_absolute_difference_as_percent_of_the_mean_size": 5.3, "mean_absolute_difference_in_changes_between_members_as_percent_of_their_mean_size": 9.0}, "r²SCAN against HSE06": {"on_each_member's_sign": {"agree": 5, "disagree": 0}, "on_each_pair's_order": {"agree": 10, "disagree": 0}, "mean_difference": 0.144, "mean_absolute_difference_as_percent_of_the_mean_size": 5.9, "mean_absolute_difference_in_changes_between_members_as_percent_of_their_mean_size": 16.6}}}, {"quantity": "the energy that passivation takes up, in eV, with atoms exchanged with their elements and the Fermi level at mid-gap in amorphous HfO₂", "methods_and_checks": ["Plane-wave PAW DFT, with waves that fade out about a cutoff of 510 eV and end at 561, the one k-point (¼, ¼, ¼) and 0.01 eV of Gaussian smearing. The meta-GGA r²SCAN and the screened hybrid HSE06 each relaxed all the atoms, at a fixed lattice. The learned potential PET-MAD proposed the forms. Each defect is in its lowest held charge, and a group such as OH is whole unless a note says otherwise. A layer's band edges are calculated apart, in the same functional on a k-mesh, and lined up by the potential at its inner atoms. They are the bulk material's, and lack a thin layer's confinement, though a monolayer's are those of the lone sheet. A crystal's have r²SCAN's shift from spin–orbit coupling, which nothing else has, and a glass's lie in the tails of its bands. Against 10 measured activation energies of H₂'s reaction with dangling bonds and of the H's loss, with zero-point terms, HSE06 was 0.35 eV off on average (16% of their size). That missed our marks, but beat predicting no change between like cases. The others' mean misses were: HISS 0.36 eV (17%), r²SCAN 0.39 eV (18%). At the Si and Ge of a channel, its barriers counted from H₂ in the gas were on average 0.33 eV too low (21%), and its energies to free an H atom 0.48 eV too high (18%). Some of the measured barriers count from H₂ dissolved in the oxide, which could move that first error by 0.1 eV (6%) either way. Those are all in Si, SiGe, SiC or SiO₂, and no other material's, passivant's or step's energy was checked. r²SCAN's anharmonic X–H stretches were on average 2.6% from 12 measured ones, some of them on free surfaces. That failed our check, as it did no better between like cases than predicting no change. Against 10 measured levels of dangling bonds at Si and SiC under SiO₂, HSE06 was 0.58 eV off on average (28% of the gap). That failed our check, as it did no better between like cases than predicting no change. On Si its +1/0 levels were on average 0.31 eV too low (28%), and its 0/−1 levels 0.13 eV too high (12%). On SiC those of a C adatom over a second-layer C, which may not be the measured centre, were 2.01 eV too high (62%). Against 46 measured levels of main-group defects in bulk crystals, placed in the middle of such stacks' channels, HSE06 gave a value for 43, and was 0.13 eV off on average (7% of the gap). That missed our marks, but beat predicting no change between like cases. Against 24 measured levels of transition metals placed likewise, HSE06 was 0.18 eV off on average (13% of the gap). That passed our check. Against 9 measured levels in insulators, which are less surely assigned, HSE06 gave a value for 7, and was 0.54 eV off on average (8% of the insulator's calculated gap), mostly too low. That missed our marks, but beat predicting no change between like cases. Against 36 measured valence offsets at insulators, HSE06 was 0.73 eV off on average (36% of their size), mostly too low. That missed our marks, but beat predicting no change between like cases. HSE06's isotropic hyperfine couplings were a median of 22% from 9 measured ones. That missed our marks, but beat predicting no change between like cases. For amorphous HfO₂ on amorphous SiO₂, the HSE06 barrier for holes from amorphous HfO₂ into amorphous SiO₂, as a mean over its interfaces, is 0.37 eV (36%) under the median of 2 laboratories' measurements."], "members": [{"member": "2 F", "note": "Bare: In r²SCAN charge +2 lies 1.98 eV lower, by its relaxation alone, once the defect has moved to a site nearby, which isn't counted here. ", "HSE06": -7.28, "HISS": -7.84, "r²SCAN": -7.78}, {"member": "2 H", "note": "At mid-gap HSE06 has the charge 0 when bare, and +2 with the passivant. In HSE06's charge +4 the passivant has left the vacancy's neighbours, and bonds only to O47 and O91. That charge's energies and levels are those of the open vacancy with the passivant beside it. Bare: In r²SCAN charge +2 lies 1.98 eV lower, by its relaxation alone, once the defect has moved to a site nearby, which isn't counted here. With the passivant: In HSE06 the far atoms' potential fits the model of charge +4 poorly, so its correction is less sure.", "HSE06": 0.03, "HISS": -0.37, "r²SCAN": 0.4}, {"member": "F", "note": "At mid-gap HSE06 has the charge 0 when bare, and +1 with the passivant. Bare: In r²SCAN charge +2 lies 1.98 eV lower, by its relaxation alone, once the defect has moved to a site nearby, which isn't counted here. ", "HSE06": -4.13, "HISS": -4.59, "r²SCAN": -4.19}, {"member": "H", "note": "At mid-gap HSE06 has the charge 0 when bare, and +1 with the passivant. In HSE06's charge +3 the passivant has left the vacancy's neighbours, and bonds only to O58. That charge's energies and levels are those of the open vacancy with the passivant beside it. In HSE06's charge +2 the passivant has left the vacancy's neighbours, and bonds only to O161. That charge's energies and levels are those of the open vacancy with the passivant beside it. In HSE06's charge +1 the passivant has left the vacancy's neighbours, and bonds only to O161. That charge's energies and levels are those of the open vacancy with the passivant beside it. Bare: In r²SCAN charge +2 lies 1.95 eV lower, by its relaxation alone, once the defect has moved to a site nearby, which isn't counted here. Bare: In r²SCAN charge −2 lies 1.04 eV lower, by its relaxation alone, once the defect has moved to a site nearby, which isn't counted here. Bare: In charge −2 the atoms ended in different forms in HSE06 and r²SCAN, so part of their difference is one of structure. Bare: In HSE06's charge −2 the stack has rebonded well beyond the defect, and an atom over 5 Å away has moved by over 1 Å. Its energy and levels include that rearrangement. Bare: In HSE06 the far atoms' potential fits the model of charge −2 poorly, so its correction is less sure. With the passivant: In r²SCAN charge +3 lies 0.63 eV lower, by its relaxation alone, once the defect has moved to a site nearby, which isn't counted here. With the passivant: In HSE06 these atoms have left their sites in the clean stack, by up to 1.9 Å: in charge +2, O71; in charge −1, H226, O71 and Si131. The energies and levels of such a charge include that rearrangement. With the passivant: In HSE06's charge −1 the stack has rebonded well beyond the defect, and an atom over 5 Å away has moved by over 1 Å. Its energy and levels include that rearrangement. ", "HSE06": -0.34, "HISS": -0.56, "r²SCAN": -0.08}, {"member": "N", "note": "At mid-gap HSE06 has the charge 0 when bare, and −1 with the passivant. Bare: In r²SCAN charge +2 lies 1.98 eV lower, by its relaxation alone, once the defect has moved to a site nearby, which isn't counted here. ", "HSE06": -1.15, "HISS": -1.21, "r²SCAN": -1.62}], "agreement": {"margin": 0.05, "all methods": {"on_each_member's_sign": {"agree": 4, "disagree": 1}, "on_each_pair's_order": {"agree": 10, "disagree": 0}}, "HISS against HSE06": {"on_each_member's_sign": {"agree": 4, "disagree": 0, "too_close_to_tell": 1}, "on_each_pair's_order": {"agree": 10, "disagree": 0}, "mean_difference": -0.34, "mean_absolute_difference_as_percent_of_the_mean_size": 13.1, "mean_absolute_difference_in_changes_between_members_as_percent_of_their_mean_size": 6.7}, "r²SCAN against HSE06": {"on_each_member's_sign": {"agree": 4, "disagree": 0, "too_close_to_tell": 1}, "on_each_pair's_order": {"agree": 10, "disagree": 0}, "mean_difference": -0.08, "mean_absolute_difference_as_percent_of_the_mean_size": 12.8, "mean_absolute_difference_in_changes_between_members_as_percent_of_their_mean_size": 13.4}}}, {"quantity": "the level +2/+1 with the passivant, in eV over the valence edge of amorphous HfO₂", "methods_and_checks": ["Plane-wave PAW DFT, with waves that fade out about a cutoff of 510 eV and end at 561, the one k-point (¼, ¼, ¼) and 0.01 eV of Gaussian smearing. The meta-GGA r²SCAN and the screened hybrid HSE06 each relaxed all the atoms, at a fixed lattice. The learned potential PET-MAD proposed the forms. Each defect is in its lowest held charge, and a group such as OH is whole unless a note says otherwise. A layer's band edges are calculated apart, in the same functional on a k-mesh, and lined up by the potential at its inner atoms. They are the bulk material's, and lack a thin layer's confinement, though a monolayer's are those of the lone sheet. A crystal's have r²SCAN's shift from spin–orbit coupling, which nothing else has, and a glass's lie in the tails of its bands. Against 10 measured activation energies of H₂'s reaction with dangling bonds and of the H's loss, with zero-point terms, HSE06 was 0.35 eV off on average (16% of their size). That missed our marks, but beat predicting no change between like cases. The others' mean misses were: HISS 0.36 eV (17%), r²SCAN 0.39 eV (18%). At the Si and Ge of a channel, its barriers counted from H₂ in the gas were on average 0.33 eV too low (21%), and its energies to free an H atom 0.48 eV too high (18%). Some of the measured barriers count from H₂ dissolved in the oxide, which could move that first error by 0.1 eV (6%) either way. Those are all in Si, SiGe, SiC or SiO₂, and no other material's, passivant's or step's energy was checked. r²SCAN's anharmonic X–H stretches were on average 2.6% from 12 measured ones, some of them on free surfaces. That failed our check, as it did no better between like cases than predicting no change. Against 10 measured levels of dangling bonds at Si and SiC under SiO₂, HSE06 was 0.58 eV off on average (28% of the gap). That failed our check, as it did no better between like cases than predicting no change. On Si its +1/0 levels were on average 0.31 eV too low (28%), and its 0/−1 levels 0.13 eV too high (12%). On SiC those of a C adatom over a second-layer C, which may not be the measured centre, were 2.01 eV too high (62%). Against 46 measured levels of main-group defects in bulk crystals, placed in the middle of such stacks' channels, HSE06 gave a value for 43, and was 0.13 eV off on average (7% of the gap). That missed our marks, but beat predicting no change between like cases. Against 24 measured levels of transition metals placed likewise, HSE06 was 0.18 eV off on average (13% of the gap). That passed our check. Against 9 measured levels in insulators, which are less surely assigned, HSE06 gave a value for 7, and was 0.54 eV off on average (8% of the insulator's calculated gap), mostly too low. That missed our marks, but beat predicting no change between like cases. Against 36 measured valence offsets at insulators, HSE06 was 0.73 eV off on average (36% of their size), mostly too low. That missed our marks, but beat predicting no change between like cases. HSE06's isotropic hyperfine couplings were a median of 22% from 9 measured ones. That missed our marks, but beat predicting no change between like cases. For amorphous HfO₂ on amorphous SiO₂, the HSE06 barrier for holes from amorphous HfO₂ into amorphous SiO₂, as a mean over its interfaces, is 0.37 eV (36%) under the median of 2 laboratories' measurements."], "members": [{"member": "2 H", "note": "In HSE06 these two charges are never the lowest together. In HSE06's charge +4 the passivant has left the vacancy's neighbours, and bonds only to O47 and O91. That charge's energies and levels are those of the open vacancy with the passivant beside it. Bare: In r²SCAN charge +2 lies 1.98 eV lower, by its relaxation alone, once the defect has moved to a site nearby, which isn't counted here. With the passivant: In HSE06 the far atoms' potential fits the model of charge +4 poorly, so its correction is less sure.", "HSE06": 4.71, "HISS": 5.32, "TASK": 4.31, "r²SCAN": 3.85}, {"member": "H", "note": "In HSE06 these two charges are never the lowest together. In HSE06's charge +3 the passivant has left the vacancy's neighbours, and bonds only to O58. That charge's energies and levels are those of the open vacancy with the passivant beside it. In HSE06's charge +2 the passivant has left the vacancy's neighbours, and bonds only to O161. That charge's energies and levels are those of the open vacancy with the passivant beside it. In HSE06's charge +1 the passivant has left the vacancy's neighbours, and bonds only to O161. That charge's energies and levels are those of the open vacancy with the passivant beside it. Bare: In r²SCAN charge +2 lies 1.95 eV lower, by its relaxation alone, once the defect has moved to a site nearby, which isn't counted here. Bare: In r²SCAN charge −2 lies 1.04 eV lower, by its relaxation alone, once the defect has moved to a site nearby, which isn't counted here. Bare: In charge −2 the atoms ended in different forms in HSE06 and r²SCAN, so part of their difference is one of structure. Bare: In HSE06's charge −2 the stack has rebonded well beyond the defect, and an atom over 5 Å away has moved by over 1 Å. Its energy and levels include that rearrangement. Bare: In HSE06 the far atoms' potential fits the model of charge −2 poorly, so its correction is less sure. With the passivant: In r²SCAN charge +3 lies 0.63 eV lower, by its relaxation alone, once the defect has moved to a site nearby, which isn't counted here. With the passivant: In HSE06 these atoms have left their sites in the clean stack, by up to 1.9 Å: in charge +2, O71; in charge −1, H226, O71 and Si131. The energies and levels of such a charge include that rearrangement. With the passivant: In HSE06's charge −1 the stack has rebonded well beyond the defect, and an atom over 5 Å away has moved by over 1 Å. Its energy and levels include that rearrangement. ", "HSE06": 0.81, "HISS": 1.3, "TASK": 0.49, "r²SCAN": 0.17}], "agreement": {"margin": 0.05, "HISS against HSE06": {"on_each_member's_sign": {"agree": 2, "disagree": 0}, "on_each_pair's_order": {"agree": 1, "disagree": 0}, "mean_difference": 0.55, "mean_absolute_difference_as_percent_of_the_mean_size": 19.9, "mean_absolute_difference_in_changes_between_members_as_percent_of_their_mean_size": 3.1}, "TASK against HSE06": {"on_each_member's_sign": {"agree": 2, "disagree": 0}, "on_each_pair's_order": {"agree": 1, "disagree": 0}, "mean_difference": -0.36, "mean_absolute_difference_as_percent_of_the_mean_size": 13.0, "mean_absolute_difference_in_changes_between_members_as_percent_of_their_mean_size": 2.1}, "r²SCAN against HSE06": {"on_each_member's_sign": {"agree": 2, "disagree": 0}, "on_each_pair's_order": {"agree": 1, "disagree": 0}, "mean_difference": -0.75, "mean_absolute_difference_as_percent_of_the_mean_size": 27.2, "mean_absolute_difference_in_changes_between_members_as_percent_of_their_mean_size": 5.6}}}, {"quantity": "the level +1/0 with the passivant, in eV over the valence edge of amorphous HfO₂", "methods_and_checks": ["Plane-wave PAW DFT, with waves that fade out about a cutoff of 510 eV and end at 561, the one k-point (¼, ¼, ¼) and 0.01 eV of Gaussian smearing. The meta-GGA r²SCAN and the screened hybrid HSE06 each relaxed all the atoms, at a fixed lattice. The learned potential PET-MAD proposed the forms. Each defect is in its lowest held charge, and a group such as OH is whole unless a note says otherwise. A layer's band edges are calculated apart, in the same functional on a k-mesh, and lined up by the potential at its inner atoms. They are the bulk material's, and lack a thin layer's confinement, though a monolayer's are those of the lone sheet. A crystal's have r²SCAN's shift from spin–orbit coupling, which nothing else has, and a glass's lie in the tails of its bands. Against 10 measured activation energies of H₂'s reaction with dangling bonds and of the H's loss, with zero-point terms, HSE06 was 0.35 eV off on average (16% of their size). That missed our marks, but beat predicting no change between like cases. The others' mean misses were: HISS 0.36 eV (17%), r²SCAN 0.39 eV (18%). At the Si and Ge of a channel, its barriers counted from H₂ in the gas were on average 0.33 eV too low (21%), and its energies to free an H atom 0.48 eV too high (18%). Some of the measured barriers count from H₂ dissolved in the oxide, which could move that first error by 0.1 eV (6%) either way. Those are all in Si, SiGe, SiC or SiO₂, and no other material's, passivant's or step's energy was checked. r²SCAN's anharmonic X–H stretches were on average 2.6% from 12 measured ones, some of them on free surfaces. That failed our check, as it did no better between like cases than predicting no change. Against 10 measured levels of dangling bonds at Si and SiC under SiO₂, HSE06 was 0.58 eV off on average (28% of the gap). That failed our check, as it did no better between like cases than predicting no change. On Si its +1/0 levels were on average 0.31 eV too low (28%), and its 0/−1 levels 0.13 eV too high (12%). On SiC those of a C adatom over a second-layer C, which may not be the measured centre, were 2.01 eV too high (62%). Against 46 measured levels of main-group defects in bulk crystals, placed in the middle of such stacks' channels, HSE06 gave a value for 43, and was 0.13 eV off on average (7% of the gap). That missed our marks, but beat predicting no change between like cases. Against 24 measured levels of transition metals placed likewise, HSE06 was 0.18 eV off on average (13% of the gap). That passed our check. Against 9 measured levels in insulators, which are less surely assigned, HSE06 gave a value for 7, and was 0.54 eV off on average (8% of the insulator's calculated gap), mostly too low. That missed our marks, but beat predicting no change between like cases. Against 36 measured valence offsets at insulators, HSE06 was 0.73 eV off on average (36% of their size), mostly too low. That missed our marks, but beat predicting no change between like cases. HSE06's isotropic hyperfine couplings were a median of 22% from 9 measured ones. That missed our marks, but beat predicting no change between like cases. For amorphous HfO₂ on amorphous SiO₂, the HSE06 barrier for holes from amorphous HfO₂ into amorphous SiO₂, as a mean over its interfaces, is 0.37 eV (36%) under the median of 2 laboratories' measurements."], "members": [{"member": "2 H", "note": "In HSE06 these two charges are never the lowest together. In HSE06's charge +4 the passivant has left the vacancy's neighbours, and bonds only to O47 and O91. That charge's energies and levels are those of the open vacancy with the passivant beside it. Bare: In r²SCAN charge +2 lies 1.98 eV lower, by its relaxation alone, once the defect has moved to a site nearby, which isn't counted here. With the passivant: In HSE06 the far atoms' potential fits the model of charge +4 poorly, so its correction is less sure.", "HSE06": 1.34, "HISS": 1.82, "TASK": 0.32, "r²SCAN": 0.6}, {"member": "H", "note": "In HSE06 these two charges are never the lowest together. In HSE06's charge +3 the passivant has left the vacancy's neighbours, and bonds only to O58. That charge's energies and levels are those of the open vacancy with the passivant beside it. In HSE06's charge +2 the passivant has left the vacancy's neighbours, and bonds only to O161. That charge's energies and levels are those of the open vacancy with the passivant beside it. In HSE06's charge +1 the passivant has left the vacancy's neighbours, and bonds only to O161. That charge's energies and levels are those of the open vacancy with the passivant beside it. Bare: In r²SCAN charge +2 lies 1.95 eV lower, by its relaxation alone, once the defect has moved to a site nearby, which isn't counted here. Bare: In r²SCAN charge −2 lies 1.04 eV lower, by its relaxation alone, once the defect has moved to a site nearby, which isn't counted here. Bare: In charge −2 the atoms ended in different forms in HSE06 and r²SCAN, so part of their difference is one of structure. Bare: In HSE06's charge −2 the stack has rebonded well beyond the defect, and an atom over 5 Å away has moved by over 1 Å. Its energy and levels include that rearrangement. Bare: In HSE06 the far atoms' potential fits the model of charge −2 poorly, so its correction is less sure. With the passivant: In r²SCAN charge +3 lies 0.63 eV lower, by its relaxation alone, once the defect has moved to a site nearby, which isn't counted here. With the passivant: In HSE06 these atoms have left their sites in the clean stack, by up to 1.9 Å: in charge +2, O71; in charge −1, H226, O71 and Si131. The energies and levels of such a charge include that rearrangement. With the passivant: In HSE06's charge −1 the stack has rebonded well beyond the defect, and an atom over 5 Å away has moved by over 1 Å. Its energy and levels include that rearrangement. ", "HSE06": 5.04, "HISS": 5.66, "TASK": 4.04, "r²SCAN": 4.04}, {"member": "N", "note": "Bare: In r²SCAN charge +2 lies 1.98 eV lower, by its relaxation alone, once the defect has moved to a site nearby, which isn't counted here. ", "HSE06": 0.69, "HISS": 0.97, "TASK": 0.16}], "agreement": {"margin": 0.05, "HISS against HSE06": {"on_each_member's_sign": {"agree": 3, "disagree": 0}, "on_each_pair's_order": {"agree": 3, "disagree": 0}, "mean_difference": 0.46, "mean_absolute_difference_as_percent_of_the_mean_size": 19.5, "mean_absolute_difference_in_changes_between_members_as_percent_of_their_mean_size": 7.8}, "TASK against HSE06": {"on_each_member's_sign": {"agree": 3, "disagree": 0}, "on_each_pair's_order": {"agree": 3, "disagree": 0}, "mean_difference": -0.85, "mean_absolute_difference_as_percent_of_the_mean_size": 36.1, "mean_absolute_difference_in_changes_between_members_as_percent_of_their_mean_size": 11.3}, "r²SCAN against HSE06": {"on_each_member's_sign": {"agree": 2, "disagree": 0}, "on_each_pair's_order": {"agree": 1, "disagree": 0}, "mean_difference": -0.87, "mean_absolute_difference_as_percent_of_the_mean_size": 27.3, "mean_absolute_difference_in_changes_between_members_as_percent_of_their_mean_size": 7.0}}}, {"quantity": "the level 0/−1 with the passivant, in eV over the valence edge of amorphous HfO₂", "methods_and_checks": ["Plane-wave PAW DFT, with waves that fade out about a cutoff of 510 eV and end at 561, the one k-point (¼, ¼, ¼) and 0.01 eV of Gaussian smearing. The meta-GGA r²SCAN and the screened hybrid HSE06 each relaxed all the atoms, at a fixed lattice. The learned potential PET-MAD proposed the forms. Each defect is in its lowest held charge, and a group such as OH is whole unless a note says otherwise. A layer's band edges are calculated apart, in the same functional on a k-mesh, and lined up by the potential at its inner atoms. They are the bulk material's, and lack a thin layer's confinement, though a monolayer's are those of the lone sheet. A crystal's have r²SCAN's shift from spin–orbit coupling, which nothing else has, and a glass's lie in the tails of its bands. Against 10 measured activation energies of H₂'s reaction with dangling bonds and of the H's loss, with zero-point terms, HSE06 was 0.35 eV off on average (16% of their size). That missed our marks, but beat predicting no change between like cases. The others' mean misses were: HISS 0.36 eV (17%), r²SCAN 0.39 eV (18%). At the Si and Ge of a channel, its barriers counted from H₂ in the gas were on average 0.33 eV too low (21%), and its energies to free an H atom 0.48 eV too high (18%). Some of the measured barriers count from H₂ dissolved in the oxide, which could move that first error by 0.1 eV (6%) either way. Those are all in Si, SiGe, SiC or SiO₂, and no other material's, passivant's or step's energy was checked. r²SCAN's anharmonic X–H stretches were on average 2.6% from 12 measured ones, some of them on free surfaces. That failed our check, as it did no better between like cases than predicting no change. Against 10 measured levels of dangling bonds at Si and SiC under SiO₂, HSE06 was 0.58 eV off on average (28% of the gap). That failed our check, as it did no better between like cases than predicting no change. On Si its +1/0 levels were on average 0.31 eV too low (28%), and its 0/−1 levels 0.13 eV too high (12%). On SiC those of a C adatom over a second-layer C, which may not be the measured centre, were 2.01 eV too high (62%). Against 46 measured levels of main-group defects in bulk crystals, placed in the middle of such stacks' channels, HSE06 gave a value for 43, and was 0.13 eV off on average (7% of the gap). That missed our marks, but beat predicting no change between like cases. Against 24 measured levels of transition metals placed likewise, HSE06 was 0.18 eV off on average (13% of the gap). That passed our check. Against 9 measured levels in insulators, which are less surely assigned, HSE06 gave a value for 7, and was 0.54 eV off on average (8% of the insulator's calculated gap), mostly too low. That missed our marks, but beat predicting no change between like cases. Against 36 measured valence offsets at insulators, HSE06 was 0.73 eV off on average (36% of their size), mostly too low. That missed our marks, but beat predicting no change between like cases. HSE06's isotropic hyperfine couplings were a median of 22% from 9 measured ones. That missed our marks, but beat predicting no change between like cases. For amorphous HfO₂ on amorphous SiO₂, the HSE06 barrier for holes from amorphous HfO₂ into amorphous SiO₂, as a mean over its interfaces, is 0.37 eV (36%) under the median of 2 laboratories' measurements."], "members": [{"member": "H", "note": "In HSE06 these two charges are never the lowest together. In HSE06's charge +3 the passivant has left the vacancy's neighbours, and bonds only to O58. That charge's energies and levels are those of the open vacancy with the passivant beside it. In HSE06's charge +2 the passivant has left the vacancy's neighbours, and bonds only to O161. That charge's energies and levels are those of the open vacancy with the passivant beside it. In HSE06's charge +1 the passivant has left the vacancy's neighbours, and bonds only to O161. That charge's energies and levels are those of the open vacancy with the passivant beside it. Bare: In r²SCAN charge +2 lies 1.95 eV lower, by its relaxation alone, once the defect has moved to a site nearby, which isn't counted here. Bare: In r²SCAN charge −2 lies 1.04 eV lower, by its relaxation alone, once the defect has moved to a site nearby, which isn't counted here. Bare: In charge −2 the atoms ended in different forms in HSE06 and r²SCAN, so part of their difference is one of structure. Bare: In HSE06's charge −2 the stack has rebonded well beyond the defect, and an atom over 5 Å away has moved by over 1 Å. Its energy and levels include that rearrangement. Bare: In HSE06 the far atoms' potential fits the model of charge −2 poorly, so its correction is less sure. With the passivant: In r²SCAN charge +3 lies 0.63 eV lower, by its relaxation alone, once the defect has moved to a site nearby, which isn't counted here. With the passivant: In HSE06 these atoms have left their sites in the clean stack, by up to 1.9 Å: in charge +2, O71; in charge −1, H226, O71 and Si131. The energies and levels of such a charge include that rearrangement. With the passivant: In HSE06's charge −1 the stack has rebonded well beyond the defect, and an atom over 5 Å away has moved by over 1 Å. Its energy and levels include that rearrangement. ", "HSE06": 2.6, "HISS": 3.22, "TASK": 2.62, "r²SCAN": 1.99}, {"member": "N", "note": "Bare: In r²SCAN charge +2 lies 1.98 eV lower, by its relaxation alone, once the defect has moved to a site nearby, which isn't counted here. ", "HSE06": 1.72, "HISS": 2.33, "TASK": 0.99, "r²SCAN": 1.04}], "agreement": {"margin": 0.05, "HISS against HSE06": {"on_each_member's_sign": {"agree": 2, "disagree": 0}, "on_each_pair's_order": {"agree": 1, "disagree": 0}, "mean_difference": 0.615, "mean_absolute_difference_as_percent_of_the_mean_size": 28.5, "mean_absolute_difference_in_changes_between_members_as_percent_of_their_mean_size": 1.1}, "TASK against HSE06": {"on_each_member's_sign": {"agree": 2, "disagree": 0}, "on_each_pair's_order": {"agree": 1, "disagree": 0}, "mean_difference": -0.355, "mean_absolute_difference_as_percent_of_the_mean_size": 17.4, "mean_absolute_difference_in_changes_between_members_as_percent_of_their_mean_size": 85.2}, "r²SCAN against HSE06": {"on_each_member's_sign": {"agree": 2, "disagree": 0}, "on_each_pair's_order": {"agree": 1, "disagree": 0}, "mean_difference": -0.645, "mean_absolute_difference_as_percent_of_the_mean_size": 29.9, "mean_absolute_difference_in_changes_between_members_as_percent_of_their_mean_size": 8.0}}}]}